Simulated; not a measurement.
{"formula": "Na2Cu(AsO4)(CO3)", "space_group": "P2_1/m", "property": "magnetic ground state among collinear orders", "method": {"name": "r²SCAN", "program": "dft", "known_error": "On insulators without a U in our tests, it told rightly whether a magnet has a net moment or is an antiferromagnet in 124 of 135, missed measured ordered moments by 0.4 μB on average, and gave an order to 9 of 22 that really have none. Its competing phases and elements may have used any of our builds. Put on one zero, their energies agreed within 0.13 meV per atom in nine of ten, but about one magnetic run in fifty ended in another state."}, "notes": ["The moments are spins alone, and a site's is that within a sphere whose radius is about 0.4 of its atom's shortest bond.", "A label such as O1 counts that element's sites, in the structure's order."], "caution": "Some of these results are doubtful; see the notes after them.", "values": {"magnetic_order": "antiferromagnetic", "kind_of_order_is_decided_in_this_method": true, "net_moment_μB_per_formula_unit": 0.0, "site_moments_μB": {"Cu": [0.97, -0.97], "O1": [0.16, -0.16], "O2": [0.05, -0.05], "O3": [0.09, -0.09], "O4": [0.15, -0.15], "O5": [0.08, -0.08], "O6": [0.09, -0.09]}, "list_of_orders": [{"order": "the ground state's order (spins opposed in half of the Cu–Cu pairs at 4.84 Å, half at 5.18 Å, none at 5.20 Å and half at 7.34 Å)", "energy_meV_per_magnetic_atom": -39}, {"order": "spins opposed in half of the Cu–Cu pairs at 4.84 Å, half at 5.18 Å, all at 5.20 Å and half at 7.34 Å", "energy_meV_per_magnetic_atom": -36}, {"order": "spins opposed in all of the Cu–Cu pairs at 4.84 Å, all at 5.18 Å, none at 5.20 Å and none at 7.34 Å", "energy_meV_per_magnetic_atom": -3.0}, {"order": "spins opposed in all of the Cu–Cu pairs at 4.84 Å, all at 5.18 Å, none at 5.20 Å and all at 7.34 Å", "energy_meV_per_magnetic_atom": -3.0}, {"order": "parallel spins", "energy_meV_per_magnetic_atom": 0}]}, "structure": {"cell": {"a": 5.198, "b": 6.554, "c": 8.989, "beta": 91.4}, "sites": [["Na", "4f", 0.2348, 0.0063, 0.2675], ["Cu", "2e", 0.2118, 0.25, 0.8474], ["C", "2e", 0.2797, 0.25, 0.5773], ["As", "2e", 0.7085, 0.25, 0.0751], ["O", "2e", 0.0539, 0.25, 0.6348], ["O", "2e", 0.3156, 0.25, 0.4411], ["O", "2e", 0.3817, 0.25, 0.0495], ["O", "2e", 0.4663, 0.25, 0.6762], ["O", "2e", 0.8438, 0.25, 0.9071], ["O", "4f", 0.2005, 0.5479, 0.8199]], "relaxed_in": "r²SCAN", "starting_structure": "a calculated one from the Materials Project"}, "ground_state": {"method": "r²SCAN", "program": "dft", "energy_above_hull_meV_per_atom": 5}, "notes_on_the_results": {"notes": ["By their coarse meshes of k-points, the list's energies can be several meV off.", "Spins are opposed in half of the Cu–Cu pairs at 4.84 Å and in half at 5.18 Å. The spins form alternating (012) layers, 3.7 Å apart.", "This is the lowest state found from 11 collinear starts. The list's distances and energies, per Cu, are from rougher runs with fewer k-points, on the structure relaxed from parallel spins. With the full k-points, and relaxed only where that promised a gain, this state lies 39 meV per Cu below parallel spins. Relaxing this order promised next to no gain, so its structure is the one to which the parallel start relaxed. The list leaves out further states, from 0.0 up.", "Without a U, the gap in r²SCAN of a compound with moments on an open d shell can be several times too narrow."]}}